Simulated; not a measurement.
{"formula": "Ni2TaAl", "space_group": "Fm-3m", "property": "surface energy and work function", "of": {"face": "(1 1 0)", "termination": "Ni2TaAl, with Ni2TaAl at 2.10 Å beneath it as cut"}, "method": {"name": "r²SCAN on a slab", "program": "dft", "known_error": "In our r²SCAN tests, work functions were 0.2 eV too low on average and up to 0.7 (37 faces of 16 crystals), and five elements' mean surface energies within 21% of measurement; compounds' are untested."}, "notes": ["The slab has no spin, so any moment that Ni would take up at the face is left out.", "The surface stress is rough: in our test on one face of a metal, it went from 0.8 to 1.9 N/m with the mesh and the thickness.", "The cut breaks 16.1 Ni–Al (2.57 Å), 16.1 Ni–Ni (2.97 Å), 16.1 Ni–Ta (2.57 Å) and 16.1 Ta–Al (2.97 Å) bonds per nm², for the two new faces together.", "The slab is bare and stoichiometric. A learned potential (PET-OMat) chose its cut and starting positions, from which r²SCAN relaxed it. A reconstruction may have been missed, and no other thickness was tried.", "The values leave out spin–orbit coupling.", "The remaining notes are on the crystal's structure and ground state.", "A real form can lie above another if it is made at high pressure or temperature. DFT can also misrank two forms, as r²SCAN puts rutile above anatase, and hcp Co above bcc."], "values": {"surface_energy_J_per_m2": 2.2, "work_function_eV": 4.48, "tensile_surface_stress_averaged_over_directions_N_per_m": 3.2, "outer_atoms_move_out_from_slab_middle_A": {"Ni": -0.15, "Ta": 0.03, "Al": 0.01}}, "structure": {"cell": {"a": 5.935}, "sites": [["Ni", "8c", 0.25, 0.25, 0.25], ["Ta", "4a", 0, 0, 0], ["Al", "4b", 0.5, 0.5, 0.5]], "relaxed_in": "r²SCAN", "starting_structure": "a calculated one from the Materials Project", "slab": {"atoms": 28, "thickness_A": 14.7, "surface_cell": {"a": 4.2, "b": 5.94, "gamma": 90.0}}}, "ground_state": {"method": "r²SCAN", "program": "dft", "energy_above_hull_meV_per_atom": 13, "magnetic_order": "none"}, "notes_on_the_results": {"notes": ["The remaining notes are on the crystal's structure and ground state.", "The crystal lies 13 meV per atom above another structure of this formula, one from Alexandria in space group P6_3/mmc."]}, "run_times": {"this_property": ["The learned potential PET-OMat, first guess at the structure, which DFT may not use (4 atoms): 6 s on 4 vCPUs (Intel Xeon).", "The learned potential PET-OMat, screening and relaxations of candidate slabs, 3 runs (at most 112 atoms): from 23 s (1 face) to 86 s (7 faces) on 16 vCPUs, summing to 2.2 min.", "r²SCAN relaxation in a fixed cell, 5 runs (cell with vacuum): from 22 s (20 atoms, 81 k-points, 6 steps) to 45 s (40 atoms, 45 k-points, 5 steps) on 16 vCPUs, summing to 3.0 min.", "r²SCAN single point, 7 runs: from 20 s (20 atoms, 169 k-points, cell with vacuum) to 68 s (40 atoms, 104 k-points, cell with vacuum) on 16 vCPUs (AMD EPYC), summing to 4.5 min.", "r²SCAN single point, 3 runs (4 atoms): from 18 s (3,211 k-points) to 38 s (4,030 k-points) on 4 vCPUs (AMD EPYC), summing to 79 s.", "Together these used 2.7 vCPU-hours.", "These runs were for 5 cuts of its faces together."]}}